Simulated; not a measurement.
{"series": "WO2Cl*, on the clean faces of conductors", "what_changes": "the face", "about": "These values are gathered from the members' own records, and the series may have further members that aren't given here. A pair of members is compared in the methods that have both. The methods disagree on it if two put it in opposite orders, each by more than any stated margin, and it's otherwise too close to tell if one is within that margin. Signs are counted likewise. A percentage is null where the mean size is within the margin. Agreement between methods doesn't show that they're right.", "quantities": [{"quantity": "the energy of WO2Cl(g) → WO2Cl*, in eV", "methods_and_checks": ["Plane-wave PAW DFT. rev-vdW-DF2 made the structures and vibrations, from starts that learned potentials proposed, and r²SCAN+rVV10, optB88-vdW and RPBE are single points on those structures. optB88-vdW is close kin to rev-vdW-DF2, so their agreement shows little, and RPBE has no dispersion, so it binds large fragments too weakly. A star marks what is adsorbed. Each fragment is alone in its cell on a clean face, where a film that grows is crowded and rough. Energies are electronic, with no zero-point energy unless they say so. Against 9 binding energies of H, O and small molecules on Ru, Rh and Ir, derived from measurements, the mean absolute error was 0.33 eV (29% of the mean size) in rev-vdW-DF2, 0.49 (43%) in r²SCAN+rVV10, 0.33 (29%) in optB88-vdW and 0.29 (25%) in RPBE. In rev-vdW-DF2, all of them were too strong. RPBE's error is mostly that of NH₃ and two alkanes, which it binds too weakly or not at all. In rev-vdW-DF2, 7 differences between them of over 0.2 eV (0.61 on average) were 25% off, and 100% had the right sign. So rev-vdW-DF2 missed our pass mark (0.2 eV and 25%, with differences under 50% off and 85% right in sign). Trends between faces are barely tested. No measured case had a halogen, a precursor or a large ligand, or was on Mo or a compound. In all 26 whole reactions that were checked against tabulated enthalpies (of metal halides, carbonyls and RuO₄), all four methods put the way from the gaseous precursor to the film too far uphill, by a mean 1.6 to 1.9 eV a molecule (47% to 57% of the mean size). Their spread doesn't show this error, and how it's shared among the steps is unknown."], "members": [{"member": "W(110)", "rev-vdW-DF2": -5.33, "r²SCAN+rVV10": -5.78, "optB88-vdW": -5.27, "RPBE": -3.93}, {"member": "tetragonal WSi₂(112)", "rev-vdW-DF2": -4.8, "r²SCAN+rVV10": -5.24, "optB88-vdW": -4.72, "RPBE": -3.55}], "agreement": {"margin": 0.05, "all methods but RPBE": {"on_each_member's_sign": {"agree": 2, "disagree": 0}, "on_each_pair's_order": {"agree": 1, "disagree": 0}}, "all methods": {"on_each_member's_sign": {"agree": 2, "disagree": 0}, "on_each_pair's_order": {"agree": 1, "disagree": 0}}, "r²SCAN+rVV10 against rev-vdW-DF2": {"on_each_member's_sign": {"agree": 2, "disagree": 0}, "on_each_pair's_order": {"agree": 1, "disagree": 0}, "mean_difference": -0.445, "mean_absolute_difference_as_percent_of_the_mean_size": 8.8, "mean_absolute_difference_in_changes_between_members_as_percent_of_their_mean_size": 1.9}, "optB88-vdW against rev-vdW-DF2": {"on_each_member's_sign": {"agree": 2, "disagree": 0}, "on_each_pair's_order": {"agree": 1, "disagree": 0}, "mean_difference": 0.07, "mean_absolute_difference_as_percent_of_the_mean_size": 1.4, "mean_absolute_difference_in_changes_between_members_as_percent_of_their_mean_size": 3.8}, "RPBE against rev-vdW-DF2": {"on_each_member's_sign": {"agree": 2, "disagree": 0}, "on_each_pair's_order": {"agree": 1, "disagree": 0}, "mean_difference": 1.32, "mean_absolute_difference_as_percent_of_the_mean_size": 26.2, "mean_absolute_difference_in_changes_between_members_as_percent_of_their_mean_size": 28.3}}}]}